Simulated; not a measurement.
{"formula": "LiIn", "space_group": "Fd-3m", "property": "sound speeds, the Debye temperature, and rough estimates of the thermal conductivity", "method": {"name": "Christoffel's equation for sound, starting from the crystal as relaxed in revPBE+D3", "program": "dft", "run_in": "revPBE+D3", "by_quantity": ["Debye temperature, longitudinal speed of sound, transverse speed of sound: revPBE+D3, from the elastic constants"], "in_general": "The elastic constants, from strained cells in the ground state's own method, give the speeds and the Debye temperature. Cahill's model gives the conductivity of a glass, and Slack's formula a rough one for the crystal, with no scattering calculated and the anharmonicity guessed from Poisson's ratio. In our test on 51 measured crystals, with r²SCAN's elastic constants, Slack's was typically off by a factor of 2.6, either way. The ground state's own program gives the stresses. Our own scripts fit the elastic constants to them, and apply the published formulas."}, "values": {"longitudinal_sound_speed_of_a_polycrystal_in_km/s": 3.4, "shear_sound_speed_of_a_polycrystal_in_km/s": 1.67, "Debye_mean_of_the_sound_speeds_in_km/s": 1.69, "highest_sound_speed_in_any_direction_in_km/s": 4.1, "lowest_sound_speed_in_any_direction_in_km/s": 0.77, "acoustic_impedance_of_a_polycrystal_in_MRayl": 18.3, "Debye_temperature_from_the_elastic_constants_in_K": 189, "least_lattice_thermal_conductivity_at_300_K_by_Cahill's_model_in_W/(m_K)": 0.51, "lattice_thermal_conductivity_at_300_K_by_Slack's_formula_in_W/(m_K)": null}, "structure": {"origin_choice": 2, "cell": {"a": 6.702}, "sites": [["Li", "8a", 0.125, 0.125, 0.125], ["In", "8b", 0.375, 0.375, 0.375]], "relaxed_in": "revPBE+D3", "starting_structure": "a measured one from the Crystallography Open Database"}, "notes_on_the_results": {"notes": ["Sound, from the elastic constants by the DFT code's revPBE+D3: in a polycrystal 3.40 km/s lengthwise and 1.67 in shear, from a bulk modulus of 42.0 GPa, a shear modulus of 15.1 GPa and a density of 5.37 g/cm³. Its acoustic impedance is 18.3 MRayl.", "The three waves' speeds in km/s are 2.93, 2.60 and 2.60 along a. Over all directions they range from 0.77 to 4.10.", "Debye temperature: 189 K, from a mean speed of 1.69 km/s, which is over the single crystal's directions and weights the slowest waves most.", "Cahill's model gives 0.51 W/(m K) at 300 K for the conductivity that its lattice would have as a glass, which is roughly the least that it could have.", "In revPBE+D3 it is a metal, whose electrons carry and scatter heat, so Slack's estimate is left out."]}, "run_times": {"this_calculation": ["revPBE+D3 relaxation in a fixed cell for the elastic constants, 2 runs (4 atoms, 16×16×16 k-mesh, 3 steps): 25 s each on 16 vCPUs (Intel Xeon)."]}}